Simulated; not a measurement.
{"formula": "BaCr2As2", "space_group": "I4/mmm", "property": "orbital make-up of the electronic states", "method": {"name": "r²SCAN, with Löwdin's projections of the states", "program": "our DFT code", "known_error": "In our tests on 61 crystals, our DFT code and VASP agreed within 0.05 eV on a centre and 1 point on a share nine times in ten, but another choice of orbitals often changes a share by 10 to 60% of itself, and typically moves a centre by 0.1 eV, or by 0.3 for an early metal's d and 0.7 for a metal's p."}, "notes": ["Our DFT code projects the states on free atoms' orbitals, made orthogonal by Löwdin's method, and our own script averages over energy, so counts and shares are approximate.", "A shell's centre is the mean energy of the middle 80% of its filled states, over all its element's atoms, and its marks are the means around their 10% and 90% points. Its count includes its share of the bonds, so a formally empty shell has one too.", "Energies are from the Fermi level, and states are counted down to −17 eV. A shell may have gaps between its marks, so its centre is a mean and needn't be a level. Weight in a distant band can pull a mark far out, and the centre too.", "Densities of states are of both spins, and are converged to about 5%, except beside narrow peaks and in dips. Those at the Fermi level are averaged over about 0.1 eV, so beside a steep edge they take in its tail.", "The rest of the states lies in shells that aren't named, such as most elements' outer s, or in no orbital, as between the atoms. Most metals' empty p shells aren't projected on, so their neighbours' counts and shares take in part of that weight.", "The empty d shell of Ba is projected on for the shares, and not for the counts.", "The d shell of Ba is wide enough to take in part of the neighbours' states, so its weight at the Fermi level can be too high.", "These states are calculated without spin–orbit coupling, which would split Ba 5p.", "The remaining notes are on the crystal's structure and ground state.", "r²SCAN can give a metal moments that are too large, or that the real one lacks, and can choose the wrong order.", "r²SCAN's large moments on Cr made several metals' volumes over 5% too large in our tests."], "values": {"filled_shells": {"Ba 5p": {"electrons_per_atom": 6.0, "centre_eV": -13.77, "lower_mark_eV": -14.1, "upper_mark_eV": -13.0}, "Cr 3d": {"electrons_per_atom": 5.0, "centre_eV": -1.87, "lower_mark_eV": -3.8, "upper_mark_eV": -0.5}, "As 4s": {"electrons_per_atom": 1.7, "centre_eV": -10.95, "lower_mark_eV": -11.7, "upper_mark_eV": -7.9}, "As 4p": {"electrons_per_atom": 4.2, "centre_eV": -2.99, "lower_mark_eV": -4.5, "upper_mark_eV": -0.9}}, "states_at_the_fermi_level_per_eV_per_atom": 0.56, "mean_states_per_eV_per_atom_in_ranges_from_the_fermi_level": {"−1.5 to 0 eV": 0.89, "−0.3 to 0 eV": 0.63, "0 to 0.3 eV": 0.48, "0 to 1.5 eV": 0.35}, "shares_at_the_fermi_level_percent": {"Cr 3d": 62, "As 4p": 27, "Ba 5d": 6, "As 4s": 2, "the rest": 4}, "states_at_the_fermi_level_per_eV_per_atom_of_its_element": {"Ba 5d": 0.16, "Cr 3d": 0.86, "As 4s": 0.023, "As 4p": 0.37}}, "structure": {"cell": {"a": 4.176, "c": 12.955}, "sites": [["Ba", "2a", 0, 0, 0], ["Cr", "4d", 0, 0.5, 0.25], ["As", "4e", 0, 0, 0.3596]], "relaxed_in": "r²SCAN", "starting_structure": "a calculated one from the Materials Project"}, "ground_state": {"method": "r²SCAN", "program": "our DFT code", "energy_above_hull_meV_per_atom": 0, "magnetic_order": "antiferromagnetic"}, "notes_on_the_results": {"notes": ["Within 1.5 eV of the Fermi level the density of states, per eV and atom and averaged over about 0.1 eV, is highest (1.63) at −1.40 eV. It stays above half of that from −1.68 to −0.93 eV. Within 1.5 eV of the Fermi level it is lowest (0.070) at +1.00 eV."]}, "run_times": {"this_property": ["Our DFT code, r²SCAN single point with density of states, 2 runs (10 atoms, 243 k-points, 1,280-point k-mesh for the density of states, spin-polarised): 12 to 29 s each on 16 vCPUs (AMD EPYC).", "Of these, the runs added for the analysis of the shells used 3.2 vCPU-minutes.", "Of these, the runs added for the analysis of the Fermi level used 7.7 vCPU-minutes."]}}